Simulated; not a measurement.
{"formula": "Fe2TaS3", "space_group": "P2_1/m", "property": "Bader charges", "method": {"name": "r²SCAN+rVV10, with Bader's analysis of the density", "program": "our DFT code", "known_error": "In our tests on over 100 crystals, our DFT code's and VASP's mean charges of an element differed by 0.01 e in the median, and by about 0.3 e at most, in perchlorates, where our DFT code's match a calculation with all the electrons."}, "notes": ["Sites are numbered by element in the order of the structure's list, and are given only where an element's atoms differ by 0.05 e or more.", "A Bader charge is not an oxidation state: in a salt it's usually smaller, and in an alloy it also counts how the atoms share the space.", "Our own script averages the atoms' charges, and gives any maximum of the density on a bond between two like atoms of a non-metal or metalloid to those atoms.", "Electrons between the atoms, as in an electride, count as an atom's unless the density has a maximum there.", "The values leave out spin–orbit coupling.", "The remaining notes are on the crystal's structure and ground state.", "Without a U, r²SCAN+rVV10 can turn an insulating sulfide or selenide with moments into a metal, as r²SCAN did GaV₄S₈ in our tests, though most such metals had no gap in HSE06 either.", "r²SCAN+rVV10 can give a metal moments that are too large, or that the real one lacks, and can choose the wrong order.", "r²SCAN puts the magnetic metals Cr, Fe and Co too low in energy beside many of their compounds, so this crystal's energy above the hull may be too high."], "caution": "The crystal's structure or ground state is in some doubt; see the notes after the results.", "structure": {"cell": {"a": 6.927, "b": 3.376, "c": 9.422, "beta": 99.92}, "sites": [["Fe", "2e", 0.0548, 0.25, 0.4271], ["Fe", "2e", 0.5964, 0.25, 0.0838], ["Ta", "2e", 0.2545, 0.25, 0.7124], ["S", "2e", 0.5877, 0.25, 0.8336], ["S", "2e", 0.7149, 0.25, 0.4849], ["S", "2e", 0.9299, 0.25, 0.176]], "relaxed_in": "r²SCAN+rVV10", "starting_structure": "a guess, made by putting other elements into a known structure and scaling its cell"}, "values": {"mean_charges_e": {"Fe": 0.57, "Ta": 1.67, "S": -0.93}, "charges_of_unlike_sites_e": {"S1": -0.87, "S2": -0.98, "S3": -0.95}, "mean_basin_volumes_Å3": {"Fe": 11.5, "Ta": 12.9, "S": 24.2}}, "ground_state": {"method": "r²SCAN+rVV10", "program": "our DFT code", "energy_above_hull_meV_per_atom": 158, "magnetic_order": "ferrimagnetic", "kind_of_order_is_decided_in_this_method": false}, "notes_on_the_results": {"notes": ["The remaining notes are on the crystal's structure and ground state.", "The magnetic order is undecided, since the lowest states are too close to rank with confidence."]}, "run_times": {"this_property": ["Our DFT code, r²SCAN+rVV10 single point with Bader charges (12 atoms, 432 k-points, spin-polarised): 64 s on 16 vCPUs (AMD EPYC)."]}}